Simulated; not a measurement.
{"property": "adsorption energy", "adsorbate": "NEt3", "adsorbate_name": "triethylamine", "adsorbate_formula": "C6H15N", "surface": "W(110), with half a layer of O in threefold hollows (2×1)", "series": ["Adsorption of NEt3 on metals with adsorbed O, changing the metal, with its usual cover of O"], "definition": "The energy of the slab with one adsorbate, less those of the relaxed clean slab and the free adsorbate, so that a negative one means binding. It has no zero-point, thermal or spin–orbit term.", "method": "Plane-wave PAW DFT, with a dipole correction and Gaussian smearing of 0.2 eV, extrapolated to none. r²SCAN+rVV10 relaxed the slabs at a cutoff of 570 eV with a Γ-centred 3×3 mesh. rev-vdW-DF2 and vdW-DF2 each relaxed the lowest structure and its references again, with no search of its own (so a looser form may be lower in it) and with the slab scaled to its own lattice, at 510 eV (570 for vdW-DF2). The free adsorbate is in a box, at Γ with 0.01 eV of smearing, relaxed from a conformer that the learned potential OrbMol chose. The DFT code's cutoffs are the middle of a smooth edge, and its single points have its search for lower electronic states. The slab's runs have no spin.", "slab": "The slab was cut from the bulk crystal, with 4 atomic layers. The lowest 2 are held at the bulk's places. Its cell has 64 W and 8 O, and one adsorbate on one side, which is 0.88 per nm².", "search": "The learned potential PET-MAD with D3 and another learned potential proposed poses from 240 starts and 48 further moves. DFT took a few steps in 10 trials, and went on to relax 4. The search was for the whole molecule, and didn't look for its reactions, whose products may lie much lower. Starts were put in contact, so a barrier may lie between the gas and a structure here.", "known_errors": "This sort of face wasn't checked against measurements. On others r²SCAN+rVV10 mostly bound small adsorbates too strongly, with mean errors of 23% for atoms, radicals and CO on bare metals, 31% for other molecules there and 41% on bare conducting compounds. Against the RPA on its own structures, on Cu, Ru, Mo and TiN, r²SCAN+rVV10 bound molecules more strongly by 0.42 eV on average (44%, in 38 cases), and atoms and radicals by 0.45 eV (12%, in 17). rev-vdW-DF2 did so by 21% and 13%. In 70 random cases, two searches that were at least as thorough as this one differed by over 0.05 eV in five (by up to 1.2 eV, or about 50%), and in a sixth only one of them found a minimum with the molecule whole. So a lower structure is missed in a few per cent or more. In 25 cases, 1.3 to 2 times the area moved the energy by 0.02 eV on average (1%), and 0.19 at most. On ten metallic faces two more held layers moved CO's and O's energies by 0.06 eV on average (2%), and by 0.13 at most.", "adsorption_energy_eV": {"r²SCAN+rVV10": -0.91, "rev-vdW-DF2": -0.77, "vdW-DF2": -0.65}, "agreement": "The 3 functionals agree on the sign. They span 0.26 eV, or 29% of r²SCAN+rVV10's value.", "log10_of_the_desorption_rate_per_s": {"about": "Only an estimate, which takes the binding energy for the barrier. Its prefactor of 1e16 per second is assumed, and could be off by two or three powers of ten. Each 0.1 eV of error in the energy is about another, and r²SCAN+rVV10 mostly binds too strongly, so the true rate is probably higher, and may lie outside the range. A reaction may come first.", "150 °C": {"r²SCAN+rVV10": 5, "range_over_the_functionals": [5, 8]}, "300 °C": {"r²SCAN+rVV10": 8, "range_over_the_functionals": [8, 10]}}, "in_r²SCAN+rVV10": {"geometry": {"about": "A bond here is a distance within 0.4 Å of the sum of two covalent radii, or 0.3 Å with H, and a partial one within about 0.7 Å.", "binding": "Its H is near enough to the surface's W for a long or partial bond.", "bonds_to_the_surface": {"adsorbate H (which had bonds to 1 C) to surface W (which had 1 O among its neighbours)": {"ang": [2.24], "bond_index_ICOBI": [0.08]}}, "height_of_its_lowest_C_over_the_outermost_O_ang": 2.09, "its_most_changed_bonds_free_and_adsorbed_ang": {"C–H": [[1.107, 1.168], [1.106, 1.129], [1.106, 1.099], [1.091, 1.087]], "C–N": [[1.461, 1.421], [1.462, 1.442], [1.461, 1.47]]}, "largest_move_in_the_slab_but_for_H_ang": {"O": 0.07}, "shortest_distance_to_its_periodic_images_ang": 4.88}, "parts_of_the_energy_eV": {"straining_the_slab": 0.04, "straining_the_adsorbate": 0.26, "between_its_periodic_images_without_the_slab": -0.01, "joining_the_two_in_those_shapes": -1.2}, "rVV10's_term_within_the_whole_eV": -0.63, "bader_charges_e": {"net_on_the_adsorbate's_atoms": 0.18, "at_its_closest_bonds_before_and_after": {"adsorbate H (which had bonds to 1 C)": [-0.04, -0.1], "surface W (which had 1 O among its neighbours)": [0.38, 0.4]}}, "dipole_of_the_free_adsorbate_debye": 0.47, "work_function_clean_and_covered_eV": [5.13, 4.21], "d_band_centre_of_the_clean_site_from_the_fermi_level_eV": {"W": -0.18}, "other_relaxed_structures": [{"binding": "Its H is near enough to the surface's W for a long or partial bond.", "closest_bonds": ["adsorbate H (which had bonds to 1 C) to surface W (which had 1 O among its neighbours), 2.56 Å"], "energy_from_the_same_zero_eV": -0.86}, {"binding": "Its N is bonded to 1 W of the surface. Within the slab 2 W–O bonds opened and 2 W–O bonds formed.", "closest_bonds": ["adsorbate N (which had bonds to 3 C) to surface W (which had 1 O among its neighbours), 2.64 Å"], "energy_from_the_same_zero_eV": -0.68}], "structure": {"about": "In Å, from the slab's nearest atom, with z along the outward normal.", "cell_ang": [[10.951, 0.0, 0.0], [-3.65, 10.325, 0.0], [0.0, 0.0, 29.0]], "adsorbate": ["C 0.57 -2.98 3.90", "C -0.77 -2.46 3.41", "N -1.11 -1.15 3.88", "C -0.35 -0.12 3.25", "C -0.51 1.28 3.79", "C -2.52 -0.80 4.09", "C -3.41 -1.94 4.52", "H 1.40 -2.35 3.59", "H 0.75 -3.97 3.49", "H 0.58 -3.05 4.99", "H -0.73 -2.45 2.28", "H -1.56 -3.17 3.67", "H -0.68 -0.09 2.13", "H 0.70 -0.41 3.21", "H -1.52 1.67 3.63", "H 0.19 1.94 3.28", "H -0.29 1.30 4.86", "H -2.93 -0.34 3.17", "H -2.54 -0.02 4.86", "H -4.39 -1.54 4.79", "H -3.01 -2.46 5.39", "H -3.57 -2.66 3.72"], "nearest_atoms_of_the_slab": ["W 0.00 0.00 0.00", "W -1.69 -2.68 0.02", "O -3.12 -1.76 1.15", "O 1.51 0.86 1.16", "O -4.03 0.83 1.16", "O 0.54 3.41 1.16", "O -2.21 -4.35 1.15", "O 2.36 -1.75 1.16", "W 0.93 -2.58 -0.04", "W -2.62 -0.10 0.00", "O 3.27 -4.33 1.16", "W -0.90 2.60 -0.05", "W -0.78 -5.27 0.01", "W 1.96 2.48 0.00", "W 1.84 -5.16 -0.04", "W 2.87 -0.10 0.00", "W -4.56 -2.58 -0.04"]}}, "as_the_other_functionals_relaxed_it": {"rev-vdW-DF2": {"lattice_longer_by_percent": 0.3, "distance_from_its_H_to_W_ang": 2.29}, "vdW-DF2": {"lattice_longer_by_percent": 2.7, "binding": "No atom of it is within bonding distance of the surface, and it has no ordinary hydrogen bond.", "distance_from_its_H_to_W_ang": 2.66}}, "orbital_levels_from_the_vacuum_eV": {"about": "An empty level within 1.2 eV of the vacuum is left out.", "r²SCAN+rVV10": {"free_adsorbate": {"highest_filled": -5.05}}}, "runs_below": "They are those on the slab with its adsorbate, and any that ran out of memory. The references' had like inputs, and are left out with their warnings. The first steps were stopped after six on purpose, which the DFT code can call a failure.", "run_times": ["relaxations with a learned potential, and not DFT (94 atoms): 43 s on one shared H100.", "search for poses with the learned potential PET-MAD-S 1.6.0 and D3 (94 atoms): 1,219 s on 16 vCPUs (AMD EPYC).", "r²SCAN+rVV10 first steps from several poses in the DFT code, 3 runs (94 atoms): 1,143 to 3,039 s each on 8 vCPUs (AMD EPYC, Intel Xeon).", "r²SCAN+rVV10 relaxation, 3 runs (94 atoms): 218 to 1,171 s each on 8 vCPUs (AMD EPYC).", "r²SCAN+rVV10 single point, 4 runs (94 atoms): 260 to 748 s each on 16 vCPUs (AMD EPYC, Intel Xeon).", "run in the DFT code that needed more memory, 2 runs: 138 to 581 s each on 8 vCPUs (AMD EPYC, Intel Xeon).", "rev-vdW-DF2 relaxation (94 atoms): 1,056 s on 8 vCPUs (AMD EPYC).", "rev-vdW-DF2 single point (94 atoms): 83 s on 16 vCPUs (AMD EPYC).", "vdW-DF2 relaxation (94 atoms): 1,156 s on 16 vCPUs (AMD EPYC).", "vdW-DF2 single point (94 atoms): 185 s on 16 vCPUs (AMD EPYC)."]}